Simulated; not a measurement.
{"molecule": "Al(MeCp)", "what": "How (methylcyclopentadienyl)aluminium ionises, takes up an electron and breaks into ions, in the gas", "formula": "C6H7Al", "ligands": {"MeCp": "methylcyclopentadienyl"}, "about": "Each species is calculated as one molecule in vacuum, in its lowest form found. Molecules are chosen to fill series, and some have never been made.", "series": ["The ions of M(MeCp), in the gas", "The ions of AlX, in the gas", "The ions of Al(MeCp)Meₙ, in the gas", "Ions by the loss of MeCp from M(MeCp), in the gas", "Ions by the loss of X from AlX, in the gas", "Ions by the loss of MeCp from Al(MeCp)Meₙ, in the gas"], "method": {"program": "PySCF 2.15.1, with density fitting. Our own code converges most of its orbitals, by direct minimisation, moves the atoms, and does some of its sums in a faster order.", "structures": "Relaxed in ωB97X-D3(BJ) and def2-TZVP (def2-SVP on C and H past 12 atoms), with core potentials beyond Kr, and with diffuse s and p functions for an anion. Differences of its forces gave the harmonic vibrations. Hirshfeld's charges and spins rest on spherical, spin-restricted Hartree–Fock atoms in their ground configurations, with fractional fillings.", "search": "A neutral's shapes, conformers and spins were searched with the learned potential OrbMol-v2, and then with DFT. Each ion was relaxed in its likely spins, first in def2-SVP, from the neutral's structure, from forms that the potential proposed and, with up to 8 atoms, from stretched and bent ones. It's the lowest form that any start reached, even if its bonds changed. Other isomers weren't searched for, and may lie lower.", "energies": "Differences of single points on those structures, with all electrons and scalar relativity (X2C), in x2c-TZVPPall with diffuse s, p and d functions (on H, x2c-TZVPall with a diffuse s). Each electronic state is the lowest found in ωB97X-D3(BJ), and the other methods start from it. Open shells are unrestricted, and so is a singlet where that was found to lower it. The main method is ωB97M-V, whose VV10 term is added after convergence, and B2GP-PLYP is a double hybrid. Each species has the spin that is lowest in ωB97M-V, unless all three other functionals put another lower. PBE0, and r²SCAN more so, tend to spread a hole or an extra electron too widely, which makes such ions too stable. An anion counts only if it holds its electron, in ωB97M-V and at its own structure, since the energy of one that doesn't depends on the basis.", "CCSD(T)": "On BHandHLYP's determinant of the same state, in x2c-QZVPPall with diffuse s to f functions (on H, x2c-TZVPPall with diffuse s and p). The empty orbitals are cut to the natural ones with fillings over about 10⁻⁴, and MP2 adds the rest. The valence is correlated, with the outer core of groups 1 to 12 and the filled d shell of groups 13 and 14. It isn't extrapolated to a complete basis.", "shared_terms": "Every method's value includes the same spin–orbit shift, from two-component X2C with Boettger's screening, in a split-valence basis, with 30% exact and 70% non-collinear Slater exchange, whose spin part is scaled where a transition metal's spin would otherwise change. In tests that scaling itself lowered a state by up to 0.14 eV (2% of an ionisation energy), and which states had it isn't recorded. The shift can also miss much of a degenerate level's lowering, which matters most in small radicals of heavy metals. Adiabatic values and thresholds are for 0 K, with the same unscaled zero-point energies. Vertical ones have none. An affinity is positive where the anion lies below the neutral.", "neutrals_whose_search_was_refined_in_PBE0-D3(BJ)_in_dft": ["MeCp"]}, "checks_against_measurements": ["On 58 measured vertical ionisation energies of main-group molecules (all closed-shell, and mostly halides, hydrides and organics), ωB97M-V is off by a mean of 0.14 eV (1.3%), which passes the limit of 3% that was set beforehand, as do its trends. It had no case like this one, so this counts as unchecked.", "On 34 measured adiabatic ionisation energies of main-group molecules (mostly small hydrides, halides and alkyls, and none of Ga, In, Sn or Zn), ωB97M-V is off by a mean of 0.16 eV (1.6%), which passes the limit of 3% that was set beforehand, as do its trends. It had no case like this one, so this counts as unchecked.", "On 16 measured thresholds of dissociative ionisation (of halomethanes, three hydrides and three carbonyls), ωB97M-V is off by a mean of 0.25 eV (2.1%), which passes the limit of 3% that was set beforehand, as do its trends. It had no case like this one, so this counts as unchecked.", "Vertical affinities and the other thresholds have no check of their own."], "check_of_the_search": "120 of these molecules, of up to 25 atoms, were drawn at random and calculated again from other starts, with twice the search. Of 63 main-group ones, 59 kept their ionisation energies and adiabatic affinity within 0.05 eV (about 0.5% of an ionisation energy), and in 1 a value changed by over 0.2 eV or only one search found the ion. Of 57 with a transition metal, 54 kept their ionisation energies and adiabatic affinity within 0.05 eV (about 0.5% of an ionisation energy), and in none a value changed by over 0.2 eV or only one search found the ion.", "check_in_a_second_code": "Psi4 1.11 repeated ωB97M-V's single points for 56 small molecules drawn at random, from its own first guess and with no search for the electronic state. Of 99 adiabatic ionisation energies and affinities, 88 agree within 0.02 eV (about 0.2% of an ionisation energy, or 1% of an affinity), and 9 differ by over 0.1 eV. In 8 of those Psi4's total energies are the higher, as they would be if it stopped in a higher state. The median difference is 0.3 meV. ", "doubts": ["Some of these results are doubtful; see the notes after them."], "ionisation": {"vertical_ionisation_energy": {"eV": {"ωB97M-V": 7.89, "PBE0-D3(BJ)": 7.7, "r²SCAN-D4": 7.56, "B2GP-PLYP-D3(BJ)": 7.75, "CCSD(T)": 7.84}, "agreement": "They agree on its sign, and span 0.33 eV (4% of ωB97M-V's).", "of_which_eV": {"spin–orbit": 0.0}}, "adiabatic_ionisation_energy": {"eV": {"ωB97M-V": 7.55, "PBE0-D3(BJ)": 7.33, "r²SCAN-D4": 7.2, "B2GP-PLYP-D3(BJ)": 7.43, "CCSD(T)": 7.51}, "agreement": "They agree on its sign, and span 0.35 eV (5% of ωB97M-V's).", "of_which_eV": {"zero-point": 0.03, "spin–orbit": 0.0}}, "the_ion's_relaxation_from_the_neutral's_structure_in_ωB97M-V_eV": -0.36, "the_orbital_that_is_emptied_in_ωB97M-V": {"percent_on": {"Al 3s": 74, "Al 3p": 16, "C 2p": 8}, "rms_radius_Å": 1.8, "without_that_electron_it_is_a": "doublet"}}, "attachment": {"notes": ["At the neutral's structure, Al(MeCp)⁻ isn't bound in these calculations, so no vertical affinity is given.", "The lowest form found of Al(MeCp)⁻ doesn't hold its electron in ωB97M-V."]}, "breaking": {"a_threshold_is": "The least energy that an electron has to bring, for two parts at rest in their lowest forms. An ion can appear later than that, since no barrier or rate of breaking is calculated, and attachment happens only at the molecule's resonances, which aren't calculated either. A negative threshold means that the step gives out energy. To break a bond into neutrals or an ion pair, an electron usually has to excite the molecule first, which can take several eV more than the energy given. Only the breaks that are listed were calculated, and another, such as one within a ligand or the loss of H2 or HX, may need less.", "breaks": [{"parts": [{"species": "Al", "name": "aluminium atom", "spins": {"Al": "doublet", "Al⁺": "singlet", "Al⁻": "triplet"}, "in_ωB97M-V_eV": {"adiabatic ionisation energy": 5.66, "adiabatic electron affinity": 0.32}}, {"species": "MeCp", "name": "methylcyclopentadienyl radical", "spins": {"MeCp": "doublet", "MeCp⁺": "triplet", "MeCp⁻": "singlet"}, "in_ωB97M-V_eV": {"adiabatic ionisation energy": 8.0, "adiabatic electron affinity": 1.6}}], "thresholds": [{"bond dissociation energy at 0 K": "Al(MeCp) → Al + MeCp", "eV": {"ωB97M-V": 4.01, "PBE0-D3(BJ)": 3.87, "r²SCAN-D4": 3.8, "B2GP-PLYP-D3(BJ)": 3.92, "CCSD(T)": 3.94}, "agreement": "They agree on its sign, and span 0.21 eV (5% of ωB97M-V's).", "of_which_eV": {"zero-point": -0.13, "spin–orbit": -0.01}}, {"dissociative ionisation": "e⁻ + Al(MeCp) → Al⁺ + MeCp + 2 e⁻", "eV": {"ωB97M-V": 9.66, "PBE0-D3(BJ)": 9.96, "r²SCAN-D4": 9.96, "B2GP-PLYP-D3(BJ)": 9.8, "CCSD(T)": 9.91}, "agreement": "They agree on its sign, and span 0.30 eV (3% of ωB97M-V's).", "of_which_eV": {"zero-point": -0.13, "spin–orbit": 0.0}, "dissociation_energy_of_Al(MeCp)⁺_into_these_in_ωB97M-V_eV": 2.11}, {"dissociative ionisation": "e⁻ + Al(MeCp) → Al + MeCp⁺ + 2 e⁻", "eV": {"ωB97M-V": 12.01, "PBE0-D3(BJ)": 11.78, "r²SCAN-D4": 11.64, "B2GP-PLYP-D3(BJ)": 11.8, "CCSD(T)": 12.02}, "agreement": "They agree on its sign, and span 0.38 eV (3% of ωB97M-V's).", "of_which_eV": {"zero-point": -0.1, "spin–orbit": -0.01}, "dissociation_energy_of_Al(MeCp)⁺_into_these_in_ωB97M-V_eV": 4.45}, {"dissociative attachment": "e⁻ + Al(MeCp) → Al⁻ + MeCp", "eV": {"ωB97M-V": 3.68, "PBE0-D3(BJ)": 3.37, "r²SCAN-D4": 3.21, "B2GP-PLYP-D3(BJ)": 3.62, "CCSD(T)": 3.51}, "agreement": "They agree on its sign, and span 0.47 eV (13% of ωB97M-V's).", "of_which_eV": {"zero-point": -0.13, "spin–orbit": 0.0}}, {"dissociative attachment": "e⁻ + Al(MeCp) → Al + MeCp⁻", "eV": {"ωB97M-V": 2.4, "PBE0-D3(BJ)": 2.33, "r²SCAN-D4": 2.29, "B2GP-PLYP-D3(BJ)": 2.27, "CCSD(T)": 2.28}, "agreement": "They agree on its sign, and span 0.13 eV (5% of ωB97M-V's).", "of_which_eV": {"zero-point": -0.15, "spin–orbit": -0.01}}, {"ion pair": "e⁻ + Al(MeCp) → Al⁺ + MeCp⁻ + e⁻", "eV": {"ωB97M-V": 8.06, "PBE0-D3(BJ)": 8.41, "r²SCAN-D4": 8.45, "B2GP-PLYP-D3(BJ)": 8.15, "CCSD(T)": 8.25}, "agreement": "They agree on its sign, and span 0.39 eV (5% of ωB97M-V's).", "of_which_eV": {"zero-point": -0.15, "spin–orbit": 0.0}}]}], "notes": ["In ωB97M-V the lowest dissociative ionisation here is e⁻ + Al(MeCp) → Al⁺ + MeCp + 2 e⁻, at 9.66 eV. It's the lowest in the other methods too.", "In ωB97M-V the lowest dissociative attachment here is e⁻ + Al(MeCp) → Al + MeCp⁻, at 2.40 eV. It's the lowest in the other methods too."]}, "structures": [{"species": "Al(MeCp)", "spin": "singlet", "spins_relaxed": ["singlet", "triplet"], "starts_relaxed": {"by the learned potential": 30, "by DFT": 2}, "in_ωB97X-D3(BJ)": {"parts": [{"part": "Al", "count": 1, "Hirshfeld_charge_e": 0.07}, {"part": "MeCp", "count": 1, "distances_Å": {"Al–C": [2.317, 2.317, 2.319, 2.319, 2.333]}, "Hirshfeld_charge_e": -0.07}], "zero_point_energy_eV": 3.062, "atoms_Å": "Al 0.000 0.000 0.000; C -1.084 0.527 1.979; C -1.826 -0.514 1.358; C -2.073 -1.889 1.915; C -2.314 -0.002 0.125; C -1.887 1.348 -0.006; C -1.126 1.675 1.142; H -0.565 0.450 2.935; H -2.200 -2.629 1.110; H -1.240 -2.217 2.554; H -2.990 -1.899 2.527; H -2.910 -0.559 -0.599; H -2.088 2.004 -0.853; H -0.636 2.629 1.338"}}, {"species": "Al(MeCp)⁺", "spin": "doublet", "⟨S²⟩_in_ωB97M-V": 0.75, "starts_relaxed": {"by the learned potential": 14, "by DFT": 2}, "in_ωB97X-D3(BJ)": {"parts": [{"part": "Al", "count": 1, "Hirshfeld_charge_e": 0.61, "Hirshfeld_spin": 0.86}, {"part": "MeCp", "count": 1, "distances_Å": {"Al–C": [2.127, 2.127, 2.13, 2.13, 2.156]}, "Hirshfeld_charge_e": 0.39, "Hirshfeld_spin": 0.14}], "zero_point_energy_eV": 3.087, "atoms_Å": "Al 0.000 0.000 0.000; C -0.877 0.430 1.889; C -1.630 -0.621 1.267; C -1.898 -1.986 1.835; C -2.124 -0.101 0.025; C -1.710 1.267 -0.099; C -0.938 1.595 1.055; H -0.361 0.358 2.849; H -2.051 -2.731 1.043; H -1.081 -2.320 2.490; H -2.817 -1.945 2.440; H -2.733 -0.652 -0.695; H -1.935 1.932 -0.934; H -0.467 2.558 1.262"}}], "notes_on_the_results": {"doubts": ["The methods disagree on the spin of MeCp⁺: the singlet is lower in ωB97M-V, by up to 0.04 eV. The relaxed MeCp⁺ is taken as the triplet in every method."]}, "run_times": ["search over shapes, conformers and spins, with the learned potential OrbMol-v2 (14 atoms): 35 s on 4 vCPUs (AMD EPYC).", "ωB97X-D3(BJ) relaxations of a neutral species, with its vibrations, and its single points in four functionals and with spin–orbit coupling, and its ions at that structure, its Hartree–Fock orbitals and its dipole in small fields, in PySCF (14 atoms): 449 s on 8 vCPUs (AMD EPYC).", "CCSD(T) in a quadruple-zeta basis, in PySCF, 3 runs (14 atoms): 260 to 944 s each on 16 vCPUs (AMD EPYC).", "search over the ions' shapes, conformers and spins, with the learned potential OrbMol-v2, 2 runs (13 to 14 atoms): 23 to 146 s each on 4 vCPUs (AMD EPYC, Intel Xeon).", "ωB97X-D3(BJ) relaxations of a cation, with its vibrations, and its single points in four functionals and with spin–orbit coupling, in PySCF (14 atoms): 352 s on 8 vCPUs (AMD EPYC).", "ωB97X-D3(BJ) relaxations of an anion, in PySCF (14 atoms): 1,041 s on 8 vCPUs (AMD EPYC).", "ωB97X-D3(BJ) relaxations of a neutral species, with its vibrations, and its single points in four functionals and with spin–orbit coupling, and its ions at that structure, its Hartree–Fock orbitals and its dipole in small fields, in PySCF, 2 runs (1 to 13 atoms): 32 to 669 s each on 4 vCPUs (AMD EPYC).", "CCSD(T) in a quadruple-zeta basis, in PySCF, 3 runs (1 atoms): 8 to 24 s each on 4 vCPUs (AMD EPYC).", "ωB97X-D3(BJ) relaxations of a cation, with its vibrations, and its single points in four functionals and with spin–orbit coupling, in PySCF, 2 runs (1 to 13 atoms): 9 to 481 s each on 4 vCPUs (AMD EPYC).", "ωB97X-D3(BJ) relaxations of an anion, with its vibrations, and its single points in four functionals and with spin–orbit coupling, in PySCF, 2 runs (1 to 13 atoms): 21 to 534 s each on 4 vCPUs (AMD EPYC).", "CCSD(T) in a quadruple-zeta basis, in PySCF, 6 runs (13 atoms): 183 to 767 s each on 8 vCPUs (AMD EPYC)."]}